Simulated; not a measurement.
{"formula": "BaZn2As2", "space_group": "Pnma", "property": "relaxed structure and ground state", "method": {"name": "r²SCAN", "program": "dft", "in_general": "The crystal is relaxed with density functional theory in a plane-wave PAW code, using r²SCAN, a meta-GGA functional, with spin. DFT starts from a learned potential's guess (PET-MAD or PET-OMat) where that lies near the starting structure, and from the starting structure too where the guess goes far. A few collinear magnetic orders are tried wherever a moment survives, and the relaxation keeps the starting symmetry unless such an order lowers it. All this is at 0 K, for perfectly ordered crystals, without zero-point energy, spin–orbit coupling, a Hubbard U or long-range dispersion forces."}, "values": {"volume_Å3_per_atom": 23.16, "density_g_per_cm3": 5.99, "formation_energy_eV_per_atom": -0.84, "cohesive_energy_eV_per_atom": 2.98, "band_gap_eV": 0.54, "least_direct_gap_eV": 0.54, "magnetic_order": "none"}, "structure": {"cell": {"a": 10.032, "b": 4.246, "c": 10.874}, "sites": [["Ba", "4c", 0.247, 0.25, 0.3262], ["Zn", "4c", 0.048, 0.25, 0.6172], ["Zn", "4c", 0.099, 0.25, 0.0505], ["As", "4c", 0.3504, 0.25, 0.0399], ["As", "4c", 0.4788, 0.25, 0.6595]], "relaxed_in": "r²SCAN", "starting_structure": "a measured one from the Crystallography Open Database", "before_relaxation": {"space_group": "Pnma", "cell": {"a": 10.01, "b": 4.246, "c": 10.91}, "sites": [["Ba", "4c", 0.2465, 0.25, 0.3248], ["Zn", "4c", 0.0498, 0.25, 0.6154], ["Zn", "4c", 0.0964, 0.25, 0.05], ["As", "4c", 0.348, 0.25, 0.0386], ["As", "4c", 0.4792, 0.25, 0.6618]]}}, "measured": ["Measured at an unlisted temperature: a = 10.010 Å, b = 4.246 Å and c = 10.910 Å (Zeitschrift für Naturforschung B 33, 151, 1978; COD 7221354). The relaxed volume is 0.1% smaller. In the measured cell, the relaxed fractional coordinates put every atom within 0.03 Å of its measured place."], "notes_on_the_results": {"notes": ["Relaxed BaZn₂As₂: space group Pnma, 20 atoms in the primitive cell, 23.16 Å³ per atom, 5.99 g/cm³", "Neighbours: Ba has 7 As at 3.28 to 3.60 Å and 3 Zn (1 at 3.35 and 2 at 3.58 Å) [2 more As at 4.24 to 4.31 Å]. Zn1 has 4 As (2 at 2.50, 1 at 2.53 and 1 at 2.62 Å) [ZnAs₄, with angles of 95, 115 and 116°]. Zn2 has 4 As (1 at 2.52, 2 at 2.55 and 1 at 2.58 Å) and 2 Zn at 3.11 Å [ZnAs₄ tetrahedron, angles 106 to 115°]. As1 has 4 Zn (2 at 2.50, 1 at 2.52 and 1 at 2.62 Å) and 3 Ba (1 at 3.28 and 2 at 3.30 Å). As2 has 4 Zn (1 at 2.53, 2 at 2.55 and 1 at 2.58 Å) and 4 Ba (2 at 3.48 and 2 at 3.60 Å).", "Formation energy: −0.840 eV per atom, from bcc Ba (space group Im-3m), hcp Zn (space group P6_3/mmc) and black As (space group Cmce, not its usual form).", "Magnetism: no moments survive from a start with parallel spins.", "Band gap (r²SCAN): 0.54 eV, direct, at Γ."]}, "run_times": {"this_calculation": ["r²SCAN single point, 3 runs (20 atoms): from 23 s (84 k-points) to 40 s (96 k-points) on 4 vCPUs (Intel Xeon), summing to 97 s.", "r²SCAN relaxation (20 atoms, 40 k-points, 5 steps): 40 s on 16 vCPUs (Intel Xeon).", "r²SCAN single point with band energies, 3 runs (20 atoms, 60 k-points): from 28 s (bands at 6 k-points) to 77 s (bands at 72 k-points) on 4 vCPUs, summing to 2.6 min.", "Together these used 28 vCPU-minutes."]}}